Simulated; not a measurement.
{"formula": "Zr3NiIr2Ga3", "space_group": "P-62m", "property": "optical response and colour of a metal", "method": {"name": "r²SCAN", "program": "dft", "known_error": "In our tests on 21 metals, its reflectance near 633 nm missed the measured one by 4 percentage points in the median, but by 19 to 28 in copper, TiN and AuAl₂, and in an earlier test by 38 in VN."}, "notes": ["The spectrum is that of independent particles, without local fields or spin–orbit coupling. The free electrons' damping isn't calculated, but taken as 0.1 eV. The transitions between bands are smeared by 0.1 eV, and their lifetimes, which would smooth peaks and dips, are left out.", "A reflectance is a flat surface's at normal incidence, and the colour is that of its mirror reflection in daylight. They and ε are means over polarisations. The film is free-standing and has that mean ε, and the sunlight is AM1.5G. The sphere is far smaller than the wavelength, and a value for a range is a mean over photon energy. The dip is the lowest clear local minimum from 390 to 750 nm, and its place is only rough.", "The lowest plasmon is taken as the first energy at which ε₁ rises through zero with an ε₂ under 2, or under 5 if that zero is sharp. The strongest peak of energy loss can lie far higher. Over 8 eV ε₁ often grazes zero, so the plasmon can be many eV wide, and another zero could have counted. Its energy hasn't been tested against measurement."], "caution": "Some of these results are doubtful; see the notes after them.", "structure": {"cell": {"a": 7.26, "c": 3.271}, "sites": [["Zr", "3f", 0.3911, 0, 0], ["Ni", "1a", 0, 0, 0], ["Ir", "2d", "1/3", "2/3", 0.5], ["Ga", "3g", 0.7395, 0, 0.5]], "relaxed_in": "r²SCAN", "starting_structure": "a calculated one from the Open Quantum Materials Database"}, "values": {"unscreened_plasma_energy_of_free_electrons_eV": 2.16, "least_unscreened_plasma_energy_over_polarisations_eV": 0.95, "polarisation_of_plasmon_and_onset": "along c", "lowest_plasmon_eV": 15.83, "interband_onset_eV": null, "reflectance_percent": {"450 nm": 51, "550 nm": 48, "633 nm": 54, "650 nm": 54}, "permittivity_at_633_nm": {"ε1": 5.7, "ε2": 24}, "dip_in_reflectance": {"wavelength_nm": 560, "reflectance_percent": 48}, "interband_ε2": {"0.5 eV": 39, "0.75 eV": 24, "1 eV": 26, "1.25 eV": 35, "1.5 eV": 31, "2 eV": 23, "3 eV": 19, "5 eV": 13}, "colour_CIELAB": {"L*": 76, "a*": 3, "b*": -2, "C*": 3}, "sunlight_absorbed_by_an_opaque_piece_percent": 45, "daylight_through_a_10_nm_film_percent": 21, "width_of_hyperbolic_range_eV": 0.0, "absorption_of_a_small_sphere_in_water_um2_per_um3": {"400 to 700 nm": 10, "700 to 1350 nm": 3.6}, "mean_interband_ε2_from_800_to_2500_nm": 30}, "ground_state": {"method": "r²SCAN", "program": "dft", "energy_above_hull_meV_per_atom": 0, "magnetic_order": "none"}, "notes_on_the_results": {"notes": ["The free electrons' plasma energy is 2.16 eV (1.0 across c and 3.5 along c). The plasmon is given for light polarised along c, where the crystal conducts best. That polarisation's ε₁ first rises through zero at 1.13 eV, but with an ε₂ of 21 that is too damped to count as a plasmon. The lowest zero that is sharp, or has little loss, is the plasmon at 15.83 eV.", "Up to 8 eV, the mean ε₂ of the transitions between bands has a local peak of 37 at 1.3 eV. For light polarised along c, the ε₂ of the transitions between bands is already over 1 at 0.3 eV, the lowest energy that is looked at, so no onset is given. A clear window, in which it stays under 1 just above the plasmon, is looked for only where the plasmon lies under 5 eV.", "The absorption of a small sphere of it in water has no strong, clear peak between 0.5 and 5 eV, but rises to 39 μm² per μm³ by 5 eV. The sphere's plasmon needs ε₁ near −3.5 and a small ε₂.", "From 0.3 eV, the lowest energy that is looked at, to 1.12 eV, ε₁ is negative for one polarisation and positive for another, and that is the widest of several such stretches. But to count as hyperbolic it has to be larger in size than ε₂ in both, and no such range is 0.05 eV wide. Within that stretch it comes nearest at 0.60 eV, where ε is 35 + 24i across c and −32 + 57i along c.", "Its free electrons move almost only along one direction. Such a metal often opens a gap by a Peierls distortion, which needs a larger cell or less symmetry than the relaxation allows."]}, "run_times": {"this_property": ["r²SCAN single point with independent-particle optics (9 atoms, 468 k-points, 139 bands, k·p interpolation between the k-points): 2.0 min on 4 vCPUs (AMD EPYC)."]}}